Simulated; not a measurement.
{"formula": "KCdPu2Br8", "space_group": "P2/m", "property": "relaxed structure and formation energy", "method": {"name": "r²SCAN+rVV10", "program": "dft", "known_error": "On compounds of Pa to Cm in our tests, with or without rVV10, it missed over 50 measured formation enthalpies by 0.07 to 0.08 eV per atom and 147 volumes by 2.2% on average."}, "notes": ["A learned potential took the relaxation's first steps, and DFT finished it. No distortion of lower symmetry was looked for, except any that an order of spins or orbitals brings, so the crystal may be unstable against one.", "The values with spin–orbit coupling rest on a further run, with no atom moved and the spins started along c. All the others leave it out. With Pa to Cm we haven't tested the coupling's effect on the formation energy against measurement, and it can differ much between functionals and between programs.", "The hull is built from a list of measured and predicted phases of these elements, in the same method. Most of those were relaxed by a learned potential and then loosely by DFT, which in a few left the potential's cell as it was.", "In our tests the cohesive energies of Th to Cm missed by up to 1 eV per atom.", "The density takes Pu's mass number as 244.", "The states at the Fermi level are averaged over about 0.1 eV.", "A label such as Br1 counts that element's sites, in the structure's order.", "The formation energy is relative to bcc K, hcp Cd, distorted δ-Pu (not its usual form, antiferromagnetic in r²SCAN+rVV10, unlike the real metal) and solid Br₂.", "Our list of phases has no other structure of this formula, so none was compared.", "A partly filled 5f shell has several states in r²SCAN, and a calculation can end in one that is up to 0.1 eV per atom above the lowest, with another gap and another ranking of the magnetic orders. In our tests, r²SCAN's volumes for metals with moments on plutonium ran from 6% too small to 10% too large. In our tests, r²SCAN put plutonium's dihalides, Pu₂Cl₅ and Pu₂Br₅ 50 to 150 meV per atom below mixtures of the metal and the trihalide. That is doubtful, since a study of the phase diagram of Pu and PuCl₃ found no lower chloride (Los Alamos report LADC-5728).", "The moments on plutonium are the spins alone, without the orbital moment, which opposes the spin and is usually as large or larger. The real moments on plutonium, and their order, may be quite different, and in many such metals they vanish. With five 5f electrons plutonium's real moment is about 1 μB at most, and with six it is zero, so a larger spin here doesn't mean a larger real moment.", "Plutonium has no stable isotope, so this crystal is radioactive.", "Without a U, r²SCAN+rVV10 can turn an insulating oxide or halide with moments into a metal.", "r²SCAN+rVV10 can give a metal moments that are too large, or that the real one lacks, and can choose the wrong order."], "caution": "Some of these results are doubtful; see the notes after them.", "structure": {"cell": {"a": 6.669, "b": 8.948, "c": 6.883, "beta": 91.81}, "sites": [["K", "1a", 0, 0, 0], ["Cd", "1b", 0, 0.5, 0], ["Pu", "2l", 0.5, 0.2562, 0.5], ["Br", "2m", 0.2604, 0, 0.6264], ["Br", "2n", 0.2449, 0.5, 0.6541], ["Br", "4o", 0.2485, 0.281, 0.1462]], "relaxed_in": "r²SCAN+rVV10", "before_relaxation": {"source": "a calculated one from the Alexandria database", "space_group": "P2/m", "cell": {"a": 6.87, "b": 8.964, "c": 7.132, "beta": 93.01}, "sites": [["K", "1a", 0, 0, 0], ["Cd", "1b", 0, 0.5, 0], ["Pu", "2l", 0.5, 0.2565, 0.5], ["Br", "2m", 0.2765, 0, 0.6351], ["Br", "2n", 0.2633, 0.5, 0.6552], ["Br", "4o", 0.2418, 0.2807, 0.161]]}}, "values": {"formation_energy_eV_per_atom": -1.671, "energy_above_hull_meV_per_atom": 99, "cohesive_energy_eV_per_atom": 3.46, "band_gap_eV": 0.0, "states_at_fermi_level_per_eV_per_atom": 0.52, "unenhanced_sommerfeld_coefficient_mJ_per_K2_per_mol_of_atoms": 1.23, "density_g_per_cm3": 5.17, "volume_Å3_per_atom": 34.21, "magnetic_order": "ferromagnetic", "kind_of_order_is_decided_in_this_method": false, "net_moment_μB_per_formula_unit": 11.0, "formation_energy_with_spin_orbit_eV_per_atom": -1.631, "band_gap_with_spin_orbit_eV": 0.0, "states_at_fermi_level_with_spin_orbit_per_eV_per_atom": 0.65, "dimensions_of_bonding": 3, "is_polar": false, "nearest_neighbours_Å": {"Cd–Br": 2.74, "Pu–Br": 2.92, "K–Br": 3.15}, "neighbours": {"K": "6 Br (2 at 3.15 and 4 at 3.16 Å) [KBr₆ octahedron, angles 74 to 106°]", "Cd": "6 Br (4 at 2.74 and 2 at 2.93 Å) [CdBr₆ octahedron]", "Pu": "6 Br (2 at 2.92, 2 at 2.94 and 2 at 2.98 Å) [PuBr₆ octahedron, angles 78 to 98°]", "Br1": "2 Pu at 2.94 Å and 1 K at 3.15 Å", "Br2": "1 Cd at 2.93 Å and 2 Pu at 2.98 Å", "Br3": "1 Cd at 2.74 Å, 1 Pu at 2.92 Å and 1 K at 3.16 Å"}, "lowest_mixture_of_other_formulas": [{"formula": "PuBr3", "space_group": "C2/m", "share_of_atoms": 0.5, "formation_energy_eV_per_atom": -1.936, "structure_is_from": "the Materials Project"}, {"formula": "K2PuBr5", "space_group": "Pnma", "share_of_atoms": 0.333, "formation_energy_eV_per_atom": -2.012, "structure_is_by_analogy": true}, {"formula": "CdBr2", "space_group": "P6_3mc", "share_of_atoms": 0.125, "formation_energy_eV_per_atom": -1.048, "structure_is_from": "the Materials Project"}, {"formula": "Cd", "share_of_atoms": 0.042}], "energy_above_that_mixture_meV_per_atom": 99}, "notes_on_the_results": {"notes": ["Through its 6 Br, Cd shares corners with 8 Pu. Through its 6 Br, Pu shares edges with 2 Pu, and corners with 4 Cd. That count leaves out K.", "The magnetic order is undecided, since the lowest states are too close to rank with confidence.", "Any gap is under 0.05 eV. Its Fermi level lies about 0.1 eV above a gap of about 0.4 eV, with 1 electron between them for every 12 atoms. DFT can miss strong correlation in the 5f bands of plutonium, so the real states at the Fermi level may be quite different."]}, "run_times": {"relaxation_and_ground_state": ["The learned potential PET-OMat, first guess at the structure, which DFT may not use (12 atoms): 7 s on 4 vCPUs (Intel Xeon).", "r²SCAN+rVV10 single point (12 atoms, 24 k-points, spin-polarised): 2.7 min on 4 vCPUs (Intel Xeon).", "r²SCAN+rVV10 single point, 25 runs (spin-polarised): from 17 s (24 atoms, 30 k-points, light settings) to 4.7 min (24 atoms, 128 k-points) on 16 vCPUs, summing to 29 min.", "r²SCAN+rVV10 relaxation (12 atoms, 96 k-points, spin-polarised, 12 steps): 16 min on 16 vCPUs (Intel Xeon).", "r²SCAN+rVV10 single point with band energies, 2 runs (12 atoms, 256 k-points, spin-polarised): 89 s (bands at 186 k-points) and 2.4 min (bands at 20 k-points) on 16 vCPUs.", "r²SCAN+rVV10 single point with density of states (12 atoms, 54 k-points, 432-point k-mesh for the density of states, spin-polarised): 73 s on 16 vCPUs (Intel Xeon).", "r²SCAN+rVV10+SOC single point with density of states (12 atoms, 54 k-points, 432-point k-mesh for the density of states): 4.5 min on 16 vCPUs (AMD EPYC).", "Together these used 15 vCPU-hours."]}}